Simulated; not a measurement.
{"formula": "Sc3ZnO", "space_group": "Cmcm", "property": "relaxed structure and formation energy", "method": {"name": "r²SCAN", "program": "dft", "known_error": "On compounds other than oxides and halides in our tests, it missed measured formation enthalpies by 0.06 eV per atom and volumes by 1.6% on average. Its competing phases and elements may have used one too. Put on one zero, their energies agreed within 0.13 meV per atom in nine of ten, but about one magnetic run in fifty ended in another state."}, "notes": ["A learned potential took the relaxation's first steps, and DFT finished it. No distortion of lower symmetry was looked for, except any that an order of spins or orbitals brings, so the crystal may be unstable against one.", "The hull is built from a list of measured and predicted phases of these elements, in the same method. Most of those were relaxed by a learned potential and then loosely by DFT, which in a few left the potential's cell as it was.", "In our tests the cohesive energies of 22 transition metals missed by 0.4 eV per atom on average, and a compound carries its elements' errors in proportion.", "The states at the Fermi level are averaged over about 0.1 eV.", "A label such as Sc1 counts that element's sites, in the structure's order.", "The formation energy is relative to hcp Sc (ferromagnetic in r²SCAN, unlike the real metal; the moments lower it by about 40 meV per atom), hcp Zn and O₂ molecules."], "caution": "Some of these results are doubtful; see the notes after them.", "structure": {"cell": {"a": 3.327, "b": 11.441, "c": 8.725}, "sites": [["Sc", "4c", 0, 0.0498, 0.25], ["Sc", "8f", 0, 0.3736, 0.0526], ["Zn", "4c", 0, 0.7445, 0.25], ["O", "4a", 0, 0, 0]], "relaxed_in": "r²SCAN", "before_relaxation": {"source": "a calculated one from the Open Quantum Materials Database", "space_group": "Cmcm", "cell": {"a": 3.314, "b": 11.448, "c": 8.791}, "sites": [["Sc", "4c", 0, 0.0475, 0.25], ["Sc", "8f", 0, 0.373, 0.0497], ["Zn", "4c", 0, 0.745, 0.25], ["O", "4a", 0, 0, 0]]}}, "values": {"formation_energy_eV_per_atom": -1.486, "energy_above_hull_meV_per_atom": 31, "cohesive_energy_eV_per_atom": 4.77, "band_gap_eV": 0.0, "states_at_fermi_level_per_eV_per_atom": 0.44, "unenhanced_sommerfeld_coefficient_mJ_per_K2_per_mol_of_atoms": 1.03, "density_g_per_cm3": 4.32, "volume_Å3_per_atom": 16.61, "magnetic_order": "none", "dimensions_of_bonding": 3, "is_polar": false, "nearest_neighbours_Å": {"Sc–O": 2.25, "Sc–Zn": 2.78}, "neighbours": {"Sc1": "2 O at 2.25 Å (151° apart), 2 Zn at 2.78 Å and 10 Sc (4 at 3.13, 4 at 3.24 and 2 at 3.33 Å)", "Sc2": "2 O at 2.25 Å (95° apart), 3 Zn (2 at 2.81 and 1 at 2.97 Å) and 10 Sc at 3.03 to 3.44 Å", "Zn": "8 Sc (2 at 2.78, 4 at 2.81 and 2 at 2.97 Å)", "O": "6 Sc at 2.25 Å [OSc₆ octahedron, angles 85 to 95°]"}, "shortest_distances_of_other_pairs_Å": {"Zn–Zn": 3.33}, "lowest_mixture_of_other_formulas": [{"formula": "Sc2Zn", "space_group": "Pnma", "share_of_atoms": 0.6, "formation_energy_eV_per_atom": -0.295, "structure_is_from": "OQMD"}, {"formula": "Sc2O3", "space_group": "Ia-3", "share_of_atoms": 0.333, "formation_energy_eV_per_atom": -3.857, "structure_is_from": "the Materials Project"}, {"formula": "Sc", "share_of_atoms": 0.067}], "energy_above_that_mixture_meV_per_atom": -23}, "notes_on_the_results": {"notes": ["The crystal lies 31 meV per atom above another structure of this formula, one from OQMD in space group Pm-3m. That structure has a formation energy of −1.517 eV per atom and 16.4 Å³ per atom, and is listed with 5 atoms in its primitive cell. On its own mesh of k-points, that structure's gap is zero in r²SCAN.", "No lower state came from starting with parallel spins."]}, "run_times": {"relaxation_and_ground_state": ["The learned potential PET-MAD, first guess at the structure, which DFT may not use (10 atoms): 11 s on 4 vCPUs (AMD EPYC).", "r²SCAN single point, 5 runs (10 atoms): from 12 s (180 k-points, light settings) to 26 s (600 k-points) on 4 vCPUs (AMD EPYC), summing to 89 s.", "r²SCAN relaxation, 2 runs (10 atoms): 11 s (288 k-points, 6 steps) and 15 s (600 k-points, 4 steps) on 16 vCPUs (AMD EPYC).", "r²SCAN single point with band energies (10 atoms, 288 k-points, bands at 238 k-points): 12 s on 16 vCPUs (AMD EPYC).", "Together these used 17 vCPU-minutes."]}}